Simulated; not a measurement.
{"formula": "Al4CO4", "space_group": "Cmc2_1", "property": "point defect", "of": {"defect": "O vacancy", "site": ["O", "4a", 0, 0.1952, 0.8448]}, "method": {"name": "HSE06 supercell at one k-point, with the atoms held where r²SCAN left them after a search in PBEsol, and corrected for its size", "program": "VASP 6.6.1, with our DFT code for the band gap and the permittivities, and pydefect 0.10.1 for the correction", "known_error": "Seven anion vacancies' levels were 0.5 eV from measured ones on average."}, "notes": ["The remaining notes are on the crystal's structure and ground state.", "The gap in r²SCAN is typically 20 to 30% too narrow, by our tests."], "caution": "Some of these results are doubtful; see the notes after them.", "values": {"host_band_gap_eV": 5.18, "stable_charges": [2, 1, 0, -1], "transition_levels": [{"charges": "+2/+1", "above_valence_band_eV": 2.0, "below_conduction_band_eV": 3.19}, {"charges": "+1/0", "above_valence_band_eV": 2.18, "below_conduction_band_eV": 3.0}, {"charges": "0/-1", "above_valence_band_eV": 5.14, "below_conduction_band_eV": 0.04}]}, "structure": {"cell": {"a": 5.738, "b": 8.539, "c": 9.095}, "sites": [["Al", "4a", 0, 0.0619, 0], ["Al", "4a", 0, 0.3986, 0.0804], ["Al", "8b", 0.2288, 0.3359, 0.7904], ["C", "4a", 0, 0.1952, 0.1747], ["O", "4a", 0, 0.1952, 0.8448], ["O", "4a", 0, 0.4418, 0.7008], ["O", "8b", 0.2449, 0.0652, 0.4661]], "relaxed_in": "r²SCAN", "starting_structure": "a measured one from the Crystallography Open Database"}, "ground_state": {"method": "r²SCAN", "program": "our DFT code", "energy_above_hull_meV_per_atom": 0, "magnetic_order": "none"}, "notes_on_the_results": {"notes": ["Charges from +2 to −2 were calculated, in a supercell of 72 atoms whose images lie 10.3 Å apart. There, at one mean-value k-point, away from Γ, VASP relaxed 13 defect structures with PBEsol, and then, with r²SCAN, the best at each charge that the defect held. A relaxation stops, often at its first step in the second functional, once it is predicted to gain under 4 meV more in the first or 8 meV in the second, and that gain is counted. One that runs out of steps may have up to 50 meV left. The size correction (after Kumagai and Oba) uses a static permittivity of 5.7 to 6.3 by axis. Of three sites it is on the one that is lowest at a charge of +2, by 0.14 and 0.47 eV in PBEsol. Its other charges were started only there, and on another site its levels may differ.", "VASP then ran HSE06 on four of the defect's structures and on the perfect cell, with the atoms held. Those are the states that were stable in r²SCAN or might become so, and the hybrid hasn't tested any other charge. The valence-band top is the perfect cell's highest level, moved by r²SCAN's step from its k-point to the true top, and the gap of 5.2 eV is HSE06's by our DFT code.", "As the Fermi level rises through the gap, the defect's charge goes from +2 to +1, then 0, then −1. (+2/+1) lies 2.00 eV above the valence-band top and 3.19 eV below the conduction-band bottom. (+1/0) lies 2.18 eV above the valence-band top and 3.00 eV below the conduction-band bottom. (0/−1) lies 5.14 eV above the valence-band top and 0.04 eV below the conduction-band bottom.", "Counting from the valence-band top, the study from r²SCAN's energies, in the same gap, has (+2/+1) at 1.94 eV; (+1/0) at 2.27 eV; (0/−1) at 5.10 eV.", "At a charge of +2, its 3 nearest Al (at first 1.81 to 1.85 Å away) move about 0.5 Å outwards. At a charge of +1, with one unpaired electron, its 3 nearest Al (at first 1.81 to 1.85 Å away) move about 0.15 Å outwards. At a charge of 0, its 3 nearest Al (at first 1.81 to 1.85 Å away) move about 0.1 Å inwards. At a charge of −1, with one unpaired electron and 47% of the atoms' spin on two Al, its 3 nearest Al (at first 1.81 to 1.85 Å away) move about 0.15 Å inwards.", "The charge +1 is stable by only 0.09 eV, which is within this method's error, so it may not be stable at all. The level (0/−1) lies so near the conduction-band bottom that the charge −1 may not be stable. HSE06 often makes so wide a gap too narrow, by a few tenths of an eV or, in the widest, by over 2 eV, so levels may lie further from one edge or both than is given, and one just inside the true gap may be missed."]}, "run_times": {"this_property": ["Our DFT code, r²SCAN single point (18 atoms, 48 k-points): 21 s on 4 vCPUs (Intel Xeon).", "Our DFT code, HSE06 single point with band energies (18 atoms, 32 k-points, bands at 2 k-points): 55 s on 16 vCPUs (Intel Xeon).", "Our DFT code, r²SCAN single point with band energies (18 atoms, 108 k-points, bands at 4 k-points): 9 s on 4 vCPUs (AMD EPYC).", "Our DFT code, r²SCAN DFPT Γ-point phonons, permittivity and Born charges with their ground state (18 atoms, 48 k-points, further k-points of its own for the field's response): 18 s on 16 vCPUs (AMD EPYC).", "pydefect, finite-size charge corrections, 18 runs: 2 to 3 s each on 4 vCPUs, summing to 38 s.", "Its runs, timed or not, include those on the perfect crystal, and the semilocal search for the defect's structures."]}}